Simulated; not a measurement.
{"formula": "BaZr2F10", "space_group": "C2/c", "property": "surface energy and band edges", "of": {"face": "(0 1 0)", "termination": "2 F, with BaF2 at 0.20 Å beneath it as cut"}, "method": {"name": "r²SCAN on a slab, with HSE06 for the band edges that are marked so", "program": "dft", "known_error": "In our tests on ten faces, ionisation energies were on average 0.4 eV off in HSE06 and 0.8 in r²SCAN, and up to 1.1 and 1.7 too low (MgO), and seven faces' affinities 0.3 and 0.4 eV off on average, and up to 0.9 and 1.2; the surface energy is untested."}, "notes": ["The band edges are the crystal's own, and leave out the face's states in the gap.", "The cut breaks 15.7 Ba–F (2.69 to 2.93 Å) bonds per nm², for the two new faces together.", "The slab is bare and stoichiometric. A learned potential (PET-OMat) chose its cut and starting positions, from which r²SCAN relaxed it, with its middle held. A reconstruction may have been missed.", "The remaining notes are on the crystal's structure and ground state.", "The gap of a halide in r²SCAN is typically 25 to 35% too narrow, by our tests."], "caution": "Some of these results are doubtful; see the notes after them.", "values": {"surface_energy_J_per_m2": 0.36, "ionisation_energy_eV": 9.19, "electron_affinity_eV": 2.41, "ionisation_energy_hse06_eV": 10.31, "electron_affinity_hse06_eV": 2.02, "gap_at_face_eV": 6.61, "filled_surface_states_above_valence_top_eV": 0.18, "tensile_surface_stress_averaged_over_directions_N_per_m": 0.3, "outer_atoms_move_out_from_slab_middle_A": {"F": -0.04}}, "structure": {"cell": {"a": 6.074, "b": 15.644, "c": 8.779, "beta": 106.65}, "sites": [["Ba", "4e", 0, 0.0699, 0.25], ["Zr", "8f", 0.1874, 0.3447, 0.0972], ["F", "4e", 0, 0.2988, 0.25], ["F", "4e", 0, 0.7987, 0.25], ["F", "8f", 0.1121, 0.3602, 0.5636], ["F", "8f", 0.1487, 0.2068, 0.0701], ["F", "8f", 0.194, 0.0552, 1.0001], ["F", "8f", 0.2412, 0.4328, 0.2663]], "relaxed_in": "r²SCAN", "starting_structure": "a measured one from the Crystallography Open Database", "slab": {"atoms": 78, "thickness_A": 23.5, "surface_cell": {"a": 6.07, "b": 8.78, "gamma": 73.4}}}, "ground_state": {"method": "r²SCAN", "program": "dft", "energy_above_hull_meV_per_atom": 14, "magnetic_order": "none"}, "notes_on_the_results": {"notes": ["The gap is wider than any in our tests, so the band edges may be off by more than in those."]}, "run_times": {"this_property": ["The learned potential PET-OMat, first guess at the structure, which DFT may not use (26 atoms): 14 s on 4 vCPUs (AMD EPYC).", "The learned potential PET-OMat, screening and relaxations of candidate slabs, 4 runs: from 2.3 min (at most 128 atoms, 1 face) to 8.3 min (at most 128 atoms, 13 faces) on 16 vCPUs, summing to 21 min.", "r²SCAN relaxation in a fixed cell, 2 runs (78 atoms, 4 k-points, cell with vacuum, 12 steps): 66 s to 2.5 min each on 16 vCPUs.", "r²SCAN single point, 5 runs: from 15 s (26 atoms, 48 k-points) to 1.7 min (78 atoms, 6 k-points, cell with vacuum) on 4 vCPUs (Intel Xeon), summing to 4.5 min.", "r²SCAN relaxation in a fixed cell, 4 runs (cell with vacuum): from 25 s (52 atoms, 6 k-points, 7 steps) to 1.8 min (130 atoms, 4 k-points, 8 steps) on 16 vCPUs (AMD EPYC), summing to 3.4 min.", "r²SCAN single point, 5 runs (cell with vacuum): from 15 s (52 atoms, 12 k-points) to 83 s (130 atoms, 6 k-points) on 16 vCPUs (AMD EPYC), summing to 3.0 min.", "r²SCAN single point (52 atoms, 4 k-points, cell with vacuum): 26 s on 4 vCPUs (AMD EPYC).", "r²SCAN single point with band energies, 2 runs (cell with vacuum): 64 s (78 atoms, 12 k-points, bands at 20 k-points) and 2.6 min (130 atoms, 6 k-points, bands at 17 k-points) on 16 vCPUs (AMD EPYC).", "r²SCAN single point with band energies, 2 runs (26 atoms, bands at 1 k-point): 10 s (12 k-points) and 14 s (24 k-points) on 4 vCPUs (AMD EPYC).", "HSE06 single point with band energies (26 atoms, 12 k-points, bands at 2 k-points): 17 s on 16 vCPUs (AMD EPYC).", "HSE06 single point, 2 runs (cell with vacuum): 44 s (52 atoms, 4 k-points) and 76 s (78 atoms, 2 k-points) on 16 vCPUs (AMD EPYC).", "Together these used 10 vCPU-hours.", "These runs were for 4 cuts of its faces together."]}}